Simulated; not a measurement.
{"material": "PdBi₂ on 3C-SiC(001)", "family": "contacts to silicon carbide", "design": {"semiconductor": "3C-SiC", "face": "(001)", "contact": "PdBi2"}, "name": "PdBi₂ on 3C-SiC(001)", "semiconductor": "3C-SiC", "semiconductor_face": "(001)", "contact": "PdBi2", "contact_structure": "relaxed from COD 9012855", "contact_space_group": "C2/m", "spin": "none, so any magnetic order is left out", "terminating_element": null, "segregated_element": null, "method": "Periodic cells of alternating semiconductor and contact, each with two interfaces and its own orientation of the contact, which takes the strain. The learned potential PET-MAD chose each cell's endings and arrangement. Our DFT code then relaxed all but the semiconductor's middle in r²SCAN (PAW, 480 eV). A barrier joins r²SCAN's Fermi level to the bulk's HSE06 band edges through the electrostatic potential in that middle, with spin–orbit coupling in the valence edge. It and the interface energy are means of the cell's two interfaces. The interface energy is against the bulk semiconductor and the strained contact, whose strain energy is the learned potential's, at the chemical potentials given, which are in the middle of any range that is left free, and against the pure element for any added atoms. That with no reservoir has each cell at the potentials that favour it least, of those that the two crystals allow. A relaxation has settled once its forces are under 0.12 eV/Å and the next step promises under 0.03 eV, or once they are under 0.35 eV/Å and two steps have gained under 0.03 eV.", "check_against_measurements": {"summary": "This method failed its comparison with measurements on such contacts. Against 8 published barriers of cleanly laid or reacted contacts on bare 6H-SiC, it was 0.39 eV off (root mean square), and 0.18 eV too high on average. Seven more, on oxygen-covered 3C-SiC, were 0.71 eV too low. Over all 15, the difference between two contacts was 0.51 eV off, which is worse than the 0.41 eV of predicting none, and had the right sign in only 12 of 23 pairs that differ by 0.2 eV or more. Most compounds, and interface energies, are unchecked. The calculated gaps are 0.11 to 0.14 eV under the measured ones in Hara's thesis (Kyoto University). So these values are this method's, and aren't known to be a real contact's.", "properties": {}}, "notes": ["every interface is clean and at 0 K; the search lets the outer 3 to 4 Å of each crystal mix, which for a reactive metal can take up most or all of the contact, as that may be only 11 Å thick", "the search is short and can miss the lowest arrangement, and the barriers have no image lowering or band bending", "the k-mesh is shifted to leave out the zone's centre, so states at a band's very edge aren't sampled; a negative barrier means that the Fermi level lies in the band, and its size is rough", "VASP supplied the band edges' small steps from the k-mesh to the true extrema, and the spin–orbit shift"], "electron_barrier_eV": 0.53, "hole_barrier_eV": 1.69, "hse06_band_gap_eV": 2.22, "interface_energy_J_per_m2": 1.33, "interface_energy_with_no_reservoir_J_per_m2": 1.84, "values_are": "means over the cells", "cells_without_a_result": 0, "barrier_standard_error_eV": 0.18, "barrier_standard_error_is": "from these cells' scatter", "chemical_potentials_against_the_elements_eV": {"Si": -0.36, "C": -0.36, "Pd": -0.3, "Bi": -0.15}, "cells": [{"contact_face": "(111)", "contact_strains_percent": [1.6, -3.9], "area_angstrom2": 47.4, "formula": "C50Bi16Pd13Si55", "electron_barrier_eV": 0.57, "hole_barrier_eV": 1.65, "interface_energy_J_per_m2": 1.16, "rough_electron_barriers_at_the_semiconductors_upper_and_lower_faces_from_the_field_in_its_middle_eV": [0.5, 0.64], "k_mesh": [4, 4, 1], "largest_force_eV_per_angstrom": 0.059, "relaxation_settled": true, "thickest_mixed_layer_angstrom": 0.0, "contact_atoms": 29, "contact_atoms_over_3.6_angstrom_from_the_semiconductors": 19, "structure_from_the_learned_potential": {"lattice_angstrom": [[-6.157, -3.079, 0.0], [3.079, -6.157, 0.0], [2.689, -1.165, 38.918]], "species": ["Pd", "Bi", "Bi", "Bi", "Bi", "Pd", "Pd", "Pd", "Pd", "Si", "Si", "Si", "Si", "Si", "C", "C", "C", "C", "C", "Si", "Si", "Si", "Si", "Si", "C", "C", "C", "C", "C", "Si", "Si", "Si", "Si", "Si", "C", "C", "C", "C", "C", "Si", "Si", "Si", "Si", "Si", "C", "C", "C", "C", "C", "Si", "Si", "Si", "Si", "Si", "C", "C", "C", "C", "C", "Si", "Si", "Si", "Si", "Si", "C", "C", "C", "C", "C", "Si", "Si", "Si", "Si", "Si", "C", "C", "C", "C", "C", "Si", "Si", "Si", "Si", "Si", "C", "C", "C", "C", "C", "Si", "Si", "Si", "Si", "Si", "C", "C", "C", "C", "C", "Si", "Si", "Si", "Si", "Si", "C", "C", "C", "C", "C", "Si", "Si", "Si", "Si", "Si", "Pd", "Pd", "Pd", "Bi", "Bi", "Bi", "Bi", "Pd", "Pd", "Bi", "Bi", "Bi", "Bi", "Pd", "Pd", "Bi", "Bi", "Bi", "Bi", "Pd"], "cartesian_positions_angstrom": [[-4.052, -5.575, -15.722], [-4.063, -2.993, -14.391], [1.669, -4.976, -14.527], [-1.634, -5.872, -14.254], [-0.056, -1.924, -12.576], [-3.053, -4.544, -12.156], [-3.006, -7.584, -12.174], [0.007, -4.746, -12.13], [-0.051, -7.678, -12.105], [1.588, -4.612, -10.404], [-1.544, -4.617, -10.372], [-4.527, -4.614, -10.35], [-1.576, -7.679, -10.345], [-1.645, -1.528, -10.327], [-4.615, -6.158, -9.275], [1.548, -6.142, -9.269], [-4.629, -3.076, -9.265], [-1.542, -3.076, -9.264], [-1.54, -6.144, -9.246], [0.003, -3.073, -8.182], [-0.002, 0.001, -8.171], [0.002, -6.144, -8.169], [-3.08, -6.154, -8.167], [-3.083, -3.078, -8.168], [-0.002, -1.538, -7.087], [-0.0, -7.691, -7.088], [0.003, -4.609, -7.086], [-3.081, -7.695, -7.084], [-3.082, -4.615, -7.081], [-1.54, -7.694, -5.991], [-1.538, -4.615, -5.991], [-1.54, -1.539, -5.991], [-4.621, -4.616, -5.989], [1.539, -4.615, -5.988], [-1.54, -3.077, -4.902], [1.539, -6.156, -4.903], [1.539, -3.076, -4.901], [-4.618, -3.076, -4.902], [-1.539, -6.155, -4.903], [0.0, -6.157, -3.81], [0.0, -3.079, -3.81], [3.079, -6.157, -3.81], [-3.079, -6.157, -3.81], [-3.079, -3.079, -3.81], [0.0, -4.618, -2.721], [0.0, -1.539, -2.721], [-3.079, -7.696, -2.721], [-3.079, -4.618, -2.721], [0.0, -7.696, -2.721], [-1.539, -1.539, -1.633], [1.539, -4.618, -1.633], [-4.618, -4.618, -1.633], [-1.539, -7.696, -1.633], [-1.539, -4.618, -1.633], [1.539, -6.157, -0.544], [-4.618, -6.157, -0.544], [-4.618, -3.079, -0.544], [-1.539, -6.157, -0.544], [-1.539, -3.079, -0.544], [0.0, -3.079, 0.544], [0.0, 0.0, 0.544], [-3.079, -6.157, 0.544], [-3.079, -3.079, 0.544], [0.0, -6.157, 0.544], [0.0, -1.539, 1.633], [-3.079, -7.696, 1.633], [-3.079, -4.618, 1.633], [-3.079, -1.539, 1.633], [0.0, -4.618, 1.633], [1.539, -4.618, 2.721], [-4.618, -4.618, 2.721], [-1.539, -7.696, 2.721], [-1.539, -4.618, 2.721], [-1.539, -1.539, 2.721], [1.539, -3.079, 3.81], [-4.618, -3.079, 3.81], [-1.539, -6.157, 3.81], [-1.539, -3.079, 3.81], [1.539, -6.157, 3.81], [3.079, -6.16, 4.898], [-3.079, -6.16, 4.898], [-3.078, -3.08, 4.897], [0.0, -6.16, 4.897], [0.001, -3.08, 4.898], [0.0, -7.698, 5.99], [-3.08, -4.621, 5.987], [-3.076, -7.7, 5.991], [0.002, -4.62, 5.988], [-0.001, -1.542, 5.992], [-1.54, -4.62, 7.07], [1.542, -4.623, 7.078], [-1.536, -7.703, 7.078], [-4.618, -4.62, 7.078], [-1.541, -1.542, 7.079], [-1.526, -6.158, 8.161], [-1.555, -3.084, 8.165], [1.537, -3.082, 8.169], [-4.619, -3.084, 8.181], [1.549, -6.16, 8.179], [-3.064, -6.16, 9.239], [-0.02, -3.087, 9.243], [0.009, -6.155, 9.26], [-3.085, -3.088, 9.274], [-6.149, -3.088, 9.28], [-0.013, -4.612, 10.342], [-3.058, -7.689, 10.347], [-0.018, -1.56, 10.355], [-3.07, -1.542, 10.355], [-3.074, -4.636, 10.358], [-4.628, -4.943, 11.396], [1.542, -4.453, 11.415], [-1.526, -7.557, 11.423], [-1.536, -4.618, 11.468], [-1.541, -1.55, 11.477], [1.533, -6.068, 13.192], [-1.597, -3.074, 13.232], [-1.434, -6.136, 13.27], [-4.836, -3.201, 13.545], [-4.162, -6.495, 14.177], [-2.454, -1.314, 15.417], [-1.506, -4.689, 15.629], [1.122, -4.812, 16.387], [-0.051, -0.55, 16.905], [-3.626, -3.435, 17.9], [-2.808, -6.981, 17.838], [0.161, -2.917, 18.265], [0.866, -6.506, 18.743], [-5.804, -3.045, 19.789], [-3.828, -5.382, 19.981], [-1.188, -5.008, 20.962], [-3.498, -2.396, 21.207], [2.415, -4.513, 21.897], [0.086, -2.007, 21.765], [-3.43, -4.793, 22.743]]}, "structure_relaxed_in_r2scan": {"lattice_angstrom": [[-6.157, -3.079, 0.0], [3.079, -6.157, 0.0], [2.53, -1.595, 39.18]], "species": ["Pd", "Bi", "Bi", "Bi", "Bi", "Pd", "Pd", "Pd", "Pd", "Si", "Si", "Si", "Si", "Si", "C", "C", "C", "C", "C", "Si", "Si", "Si", "Si", "Si", "C", "C", "C", "C", "C", "Si", "Si", "Si", "Si", "Si", "C", "C", "C", "C", "C", "Si", "Si", "Si", "Si", "Si", "C", "C", "C", "C", "C", "Si", "Si", "Si", "Si", "Si", "C", "C", "C", "C", "C", "Si", "Si", "Si", "Si", "Si", "C", "C", "C", "C", "C", "Si", "Si", "Si", "Si", "Si", "C", "C", "C", "C", "C", "Si", "Si", "Si", "Si", "Si", "C", "C", "C", "C", "C", "Si", "Si", "Si", "Si", "Si", "C", "C", "C", "C", "C", "Si", "Si", "Si", "Si", "Si", "C", "C", "C", "C", "C", "Si", "Si", "Si", "Si", "Si", "Pd", "Pd", "Pd", "Bi", "Bi", "Bi", "Bi", "Pd", "Pd", "Bi", "Bi", "Bi", "Bi", "Pd", "Pd", "Bi", "Bi", "Bi", "Bi", "Pd"], "cartesian_positions_angstrom": [[-4.084, -5.477, -15.83], [-4.007, -3.0, -14.312], [1.566, -4.817, -14.555], [-1.699, -5.964, -14.203], [-0.045, -1.826, -12.544], [-3.078, -4.61, -12.154], [-3.043, -7.798, -12.203], [0.006, -4.7, -12.143], [-0.04, -7.635, -12.125], [1.588, -4.634, -10.391], [-1.547, -4.621, -10.368], [-4.512, -4.629, -10.316], [-1.582, -7.7, -10.36], [-1.662, -1.533, -10.311], [-4.611, -6.176, -9.258], [1.542, -6.153, -9.247], [-4.623, -3.085, -9.249], [-1.54, -3.084, -9.255], [-1.545, -6.159, -9.25], [0.004, -3.083, -8.174], [-0.002, -0.01, -8.162], [-0.007, -6.154, -8.168], [-3.076, -6.165, -8.16], [-3.08, -3.084, -8.159], [0.002, -1.548, -7.078], [-0.002, -7.698, -7.078], [-0.0, -4.618, -7.078], [-3.078, -7.704, -7.073], [-3.079, -4.622, -7.073], [-1.54, -7.698, -5.986], [-1.538, -4.619, -5.987], [-1.54, -1.542, -5.99], [-4.618, -4.621, -5.986], [1.539, -4.62, -5.988], [-1.539, -3.08, -4.898], [1.539, -6.16, -4.9], [1.539, -3.081, -4.898], [-4.618, -3.08, -4.898], [-1.539, -6.158, -4.898], [0.0, -6.157, -3.81], [0.0, -3.079, -3.81], [3.079, -6.157, -3.81], [-3.079, -6.157, -3.81], [-3.079, -3.079, -3.81], [0.0, -4.618, -2.721], [0.0, -1.539, -2.721], [-3.079, -7.696, -2.721], [-3.079, -4.618, -2.721], [0.0, -7.696, -2.721], [-1.539, -1.539, -1.633], [1.539, -4.618, -1.633], [-4.618, -4.618, -1.633], [-1.539, -7.696, -1.633], [-1.539, -4.618, -1.633], [1.539, -6.157, -0.544], [-4.618, -6.157, -0.544], [-4.618, -3.079, -0.544], [-1.539, -6.157, -0.544], [-1.539, -3.079, -0.544], [0.0, -3.079, 0.544], [0.0, 0.0, 0.544], [-3.079, -6.157, 0.544], [-3.079, -3.079, 0.544], [0.0, -6.157, 0.544], [0.0, -1.539, 1.633], [-3.079, -7.696, 1.633], [-3.079, -4.618, 1.633], [-3.079, -1.539, 1.633], [0.0, -4.618, 1.633], [1.539, -4.618, 2.721], [-4.618, -4.618, 2.721], [-1.539, -7.696, 2.721], [-1.539, -4.618, 2.721], [-1.539, -1.539, 2.721], [1.539, -3.079, 3.81], [-4.618, -3.079, 3.81], [-1.539, -6.157, 3.81], [-1.539, -3.079, 3.81], [1.539, -6.157, 3.81], [3.078, -6.155, 4.897], [-3.079, -6.155, 4.896], [-3.078, -3.076, 4.896], [-0.0, -6.154, 4.896], [0.001, -3.076, 4.897], [0.0, -7.692, 5.984], [-3.08, -4.615, 5.983], [-3.077, -7.694, 5.986], [0.002, -4.614, 5.986], [-0.002, -1.536, 5.987], [-1.541, -4.611, 7.067], [1.542, -4.614, 7.075], [-1.537, -7.693, 7.073], [-4.618, -4.611, 7.073], [-1.542, -1.532, 7.075], [-1.528, -6.148, 8.153], [-1.558, -3.074, 8.155], [1.538, -3.071, 8.16], [-4.619, -3.073, 8.167], [1.55, -6.151, 8.172], [-3.064, -6.145, 9.232], [-0.022, -3.073, 9.227], [0.01, -6.145, 9.252], [-3.092, -3.071, 9.264], [-6.145, -3.074, 9.27], [-0.017, -4.597, 10.317], [-3.055, -7.676, 10.336], [-0.02, -1.547, 10.335], [-3.071, -1.527, 10.346], [-3.075, -4.616, 10.342], [-4.632, -4.91, 11.366], [1.537, -4.48, 11.387], [-1.523, -7.507, 11.414], [-1.534, -4.583, 11.449], [-1.54, -1.546, 11.466], [1.53, -6.053, 13.21], [-1.552, -3.046, 13.252], [-1.496, -6.074, 13.252], [-4.849, -3.142, 13.552], [-4.262, -6.437, 14.06], [-2.371, -1.341, 15.409], [-1.43, -4.7, 15.613], [1.257, -4.817, 16.307], [-0.016, -0.587, 17.052], [-3.535, -3.525, 17.929], [-2.732, -7.012, 17.927], [0.185, -3.049, 18.231], [0.86, -6.476, 18.757], [-5.791, -3.019, 19.869], [-3.856, -5.426, 20.072], [-1.214, -5.162, 21.325], [-3.467, -2.46, 21.314], [2.272, -4.567, 21.876], [0.051, -1.92, 21.836], [-3.494, -4.865, 22.901]]}}, {"contact_face": "(111)", "contact_strains_percent": [1.6, -3.9], "area_angstrom2": 47.4, "formula": "C45Bi16Pd12Si51", "electron_barrier_eV": 0.82, "hole_barrier_eV": 1.4, "interface_energy_J_per_m2": 1.37, "rough_electron_barriers_at_the_semiconductors_upper_and_lower_faces_from_the_field_in_its_middle_eV": [0.94, 0.7], "k_mesh": [4, 4, 1], "largest_force_eV_per_angstrom": 0.109, "relaxation_settled": true, "thickest_mixed_layer_angstrom": 0.0, "contact_atoms": 28, "contact_atoms_over_3.6_angstrom_from_the_semiconductors": 17, "structure_from_the_learned_potential": {"lattice_angstrom": [[3.079, 6.157, 0.0], [-6.157, 3.079, 0.0], [-2.172, 2.667, 36.456]], "species": ["Pd", "Bi", "Bi", "Bi", "Bi", "Pd", "Pd", "Pd", "Si", "Si", "Si", "Si", "Si", "Si", "C", "C", "C", "C", "C", "Si", "Si", "Si", "Si", "Si", "C", "C", "C", "C", "C", "Si", "Si", "Si", "Si", "Si", "C", "C", "C", "C", "C", "Si", "Si", "Si", "Si", "Si", "C", "C", "C", "C", "C", "Si", "Si", "Si", "Si", "Si", "C", "C", "C", "C", "C", "Si", "Si", "Si", "Si", "Si", "C", "C", "C", "C", "C", "Si", "Si", "Si", "Si", "Si", "C", "C", "C", "C", "C", "Si", "Si", "Si", "Si", "Si", "C", "C", "C", "C", "C", "Si", "Si", "Si", "Si", "Si", "C", "C", "C", "C", "C", "Si", "Si", "Si", "Si", "Si", "Pd", "Pd", "Pd", "Bi", "Bi", "Bi", "Bi", "Pd", "Pd", "Bi", "Bi", "Bi", "Bi", "Pd", "Pd", "Bi", "Bi", "Bi", "Bi", "Pd"], "cartesian_positions_angstrom": [[-2.771, 4.689, -15.354], [-1.437, 2.154, -14.488], [-4.724, 2.826, -14.268], [-4.404, 6.373, -13.723], [-0.829, 5.559, -13.482], [0.102, 1.321, -12.188], [-2.941, 1.654, -12.152], [-3.002, 4.459, -12.103], [-3.282, 8.187, -11.867], [-1.458, 7.712, -10.394], [-1.486, 1.528, -10.361], [-1.346, 4.613, -10.364], [-4.589, 4.596, -10.357], [1.165, 4.646, -10.321], [1.524, 3.078, -9.288], [-1.538, 6.178, -9.285], [-1.515, 3.068, -9.258], [-4.601, 3.073, -9.247], [1.511, 6.172, -9.232], [-3.083, 6.171, -8.208], [-3.083, 9.226, -8.178], [-3.061, 3.083, -8.171], [0.004, 3.063, -8.159], [-0.016, 6.183, -8.152], [-3.075, 4.632, -7.099], [-3.081, 7.693, -7.09], [-0.004, 4.621, -7.083], [0.003, 1.528, -7.078], [-3.082, 1.555, -7.066], [-4.612, 4.618, -5.994], [-1.542, 4.623, -5.993], [1.538, 4.618, -5.994], [-1.545, 7.701, -5.988], [-1.537, 1.54, -5.986], [-4.618, 3.082, -4.899], [1.539, 3.079, -4.902], [1.539, 6.156, -4.9], [-1.54, 3.082, -4.901], [-1.54, 6.16, -4.9], [0.0, 6.157, -3.81], [-3.079, 3.079, -3.81], [-3.079, 6.157, -3.81], [0.0, 0.0, -3.81], [0.0, 3.079, -3.81], [-3.079, 1.539, -2.721], [-3.079, 4.618, -2.721], [-3.079, 7.696, -2.721], [0.0, 1.539, -2.721], [0.0, 4.618, -2.721], [1.539, 4.618, -1.633], [-1.539, 1.539, -1.633], [-1.539, 4.618, -1.633], [-1.539, 7.696, -1.633], [-4.618, 4.618, -1.633], [1.539, 6.157, -0.544], [-1.539, 3.079, -0.544], [-1.539, 6.157, -0.544], [-4.618, 3.079, -0.544], [1.539, 3.079, -0.544], [-3.079, 6.157, 0.544], [0.0, 0.0, 0.544], [0.0, 3.079, 0.544], [0.0, 6.157, 0.544], [-3.079, 3.079, 0.544], [-3.079, 7.696, 1.633], [0.0, 1.539, 1.633], [0.0, 4.618, 1.633], [-3.079, 1.539, 1.633], [-3.079, 4.618, 1.633], [-1.539, 4.618, 2.721], [-1.539, 7.696, 2.721], [-4.618, 4.618, 2.721], [1.539, 4.618, 2.721], [-1.539, 1.539, 2.721], [-1.539, 6.157, 3.81], [-4.618, 3.079, 3.81], [1.539, 3.079, 3.81], [1.539, 6.157, 3.81], [-1.539, 3.079, 3.81], [0.002, 3.079, 4.905], [-0.0, 6.153, 4.9], [-3.075, 3.08, 4.904], [-3.082, 6.152, 4.904], [0.001, 0.001, 4.897], [-3.1, 7.697, 5.979], [-3.066, 1.536, 5.983], [0.022, 1.538, 5.991], [-0.013, 4.617, 5.999], [-3.078, 4.615, 6.008], [-1.55, 7.697, 7.043], [-1.511, 1.526, 7.072], [1.52, 4.619, 7.091], [-1.544, 4.618, 7.114], [-4.607, 4.614, 7.115], [-1.56, 6.188, 8.149], [-4.618, 3.05, 8.16], [1.55, 6.158, 8.178], [-1.52, 3.049, 8.178], [1.535, 3.093, 8.2], [-0.014, 6.43, 9.214], [-3.079, 2.805, 9.244], [-3.066, 9.022, 9.285], [0.006, 3.018, 9.299], [-3.068, 6.37, 9.31], [-0.442, 4.766, 10.799], [-3.155, 4.509, 10.894], [0.193, 1.446, 11.066], [1.498, 5.9, 12.339], [-4.274, 2.295, 12.403], [-1.178, 3.259, 13.041], [-3.857, 5.953, 13.158], [0.389, 1.021, 14.087], [-2.528, 1.292, 14.529], [-1.417, 5.731, 15.566], [2.114, 5.181, 15.769], [-3.946, 3.184, 16.074], [-0.481, 2.567, 16.373], [0.63, 6.946, 17.388], [-2.182, 7.468, 17.767], [-4.196, 5.755, 18.754], [-0.672, 5.033, 19.033], [2.504, 6.208, 19.429], [-3.273, 2.491, 19.568], [-2.139, 6.884, 20.598]]}, "structure_relaxed_in_r2scan": {"lattice_angstrom": [[3.079, 6.157, 0.0], [-6.157, 3.079, 0.0], [-2.144, 2.738, 36.568]], "species": ["Pd", "Bi", "Bi", "Bi", "Bi", "Pd", "Pd", "Pd", "Si", "Si", "Si", "Si", "Si", "Si", "C", "C", "C", "C", "C", "Si", "Si", "Si", "Si", "Si", "C", "C", "C", "C", "C", "Si", "Si", "Si", "Si", "Si", "C", "C", "C", "C", "C", "Si", "Si", "Si", "Si", "Si", "C", "C", "C", "C", "C", "Si", "Si", "Si", "Si", "Si", "C", "C", "C", "C", "C", "Si", "Si", "Si", "Si", "Si", "C", "C", "C", "C", "C", "Si", "Si", "Si", "Si", "Si", "C", "C", "C", "C", "C", "Si", "Si", "Si", "Si", "Si", "C", "C", "C", "C", "C", "Si", "Si", "Si", "Si", "Si", "C", "C", "C", "C", "C", "Si", "Si", "Si", "Si", "Si", "Pd", "Pd", "Pd", "Bi", "Bi", "Bi", "Bi", "Pd", "Pd", "Bi", "Bi", "Bi", "Bi", "Pd", "Pd", "Bi", "Bi", "Bi", "Bi", "Pd"], "cartesian_positions_angstrom": [[-2.723, 4.62, -15.248], [-1.427, 2.102, -14.486], [-4.769, 2.799, -14.256], [-4.464, 6.402, -13.796], [-0.77, 5.487, -13.391], [0.06, 1.336, -12.174], [-2.933, 1.672, -12.203], [-3.066, 4.51, -12.162], [-3.24, 8.192, -11.816], [-1.43, 7.712, -10.372], [-1.532, 1.528, -10.342], [-1.361, 4.62, -10.363], [-4.608, 4.601, -10.348], [1.166, 4.637, -10.302], [1.52, 3.073, -9.28], [-1.534, 6.174, -9.276], [-1.523, 3.07, -9.256], [-4.59, 3.082, -9.243], [1.515, 6.169, -9.226], [-3.08, 6.17, -8.203], [-3.078, 9.223, -8.175], [-3.062, 3.089, -8.165], [-0.002, 3.059, -8.152], [-0.014, 6.179, -8.143], [-3.072, 4.634, -7.091], [-3.079, 7.691, -7.089], [-0.002, 4.617, -7.08], [0.002, 1.526, -7.075], [-3.079, 1.555, -7.064], [-4.612, 4.618, -5.992], [-1.54, 4.622, -5.989], [1.54, 4.617, -5.992], [-1.543, 7.701, -5.986], [-1.538, 1.538, -5.982], [-4.618, 3.081, -4.9], [1.54, 3.078, -4.903], [1.54, 6.155, -4.9], [-1.539, 3.081, -4.901], [-1.539, 6.16, -4.901], [0.0, 6.157, -3.81], [-3.079, 3.079, -3.81], [-3.079, 6.157, -3.81], [0.0, 0.0, -3.81], [0.0, 3.079, -3.81], [-3.079, 1.539, -2.721], [-3.079, 4.618, -2.721], [-3.079, 7.696, -2.721], [0.0, 1.539, -2.721], [0.0, 4.618, -2.721], [1.539, 4.618, -1.633], [-1.539, 1.539, -1.633], [-1.539, 4.618, -1.633], [-1.539, 7.696, -1.633], [-4.618, 4.618, -1.633], [1.539, 6.157, -0.544], [-1.539, 3.079, -0.544], [-1.539, 6.157, -0.544], [-4.618, 3.079, -0.544], [1.539, 3.079, -0.544], [-3.079, 6.157, 0.544], [0.0, 0.0, 0.544], [0.0, 3.079, 0.544], [0.0, 6.157, 0.544], [-3.079, 3.079, 0.544], [-3.079, 7.696, 1.633], [0.0, 1.539, 1.633], [0.0, 4.618, 1.633], [-3.079, 1.539, 1.633], [-3.079, 4.618, 1.633], [-1.539, 4.618, 2.721], [-1.539, 7.696, 2.721], [-4.618, 4.618, 2.721], [1.539, 4.618, 2.721], [-1.539, 1.539, 2.721], [-1.539, 6.157, 3.81], [-4.618, 3.079, 3.81], [1.539, 3.079, 3.81], [1.539, 6.157, 3.81], [-1.539, 3.079, 3.81], [0.003, 3.078, 4.901], [0.001, 6.152, 4.897], [-3.075, 3.08, 4.902], [-3.082, 6.151, 4.902], [0.001, -0.001, 4.893], [-3.098, 7.696, 5.975], [-3.065, 1.535, 5.977], [0.026, 1.536, 5.982], [-0.009, 4.616, 5.993], [-3.075, 4.614, 6.006], [-1.549, 7.696, 7.031], [-1.504, 1.523, 7.054], [1.52, 4.618, 7.084], [-1.538, 4.619, 7.104], [-4.605, 4.609, 7.109], [-1.553, 6.188, 8.133], [-4.618, 3.046, 8.15], [1.555, 6.158, 8.164], [-1.508, 3.044, 8.156], [1.541, 3.087, 8.194], [-0.006, 6.427, 9.204], [-3.064, 2.84, 9.219], [-3.067, 9.037, 9.278], [0.009, 3.014, 9.272], [-3.057, 6.326, 9.298], [-0.447, 4.745, 10.804], [-3.155, 4.484, 10.932], [0.188, 1.477, 11.092], [1.466, 5.902, 12.284], [-4.304, 2.264, 12.445], [-1.234, 3.284, 13.015], [-3.897, 5.953, 13.152], [0.302, 1.037, 14.038], [-2.541, 1.247, 14.54], [-1.506, 5.715, 15.585], [2.06, 5.187, 15.861], [-4.006, 3.159, 15.988], [-0.409, 2.65, 16.39], [0.636, 7.044, 17.403], [-2.191, 7.409, 17.809], [-4.275, 5.72, 18.836], [-0.633, 5.12, 19.2], [2.498, 6.2, 19.462], [-3.239, 2.595, 19.495], [-2.164, 6.993, 20.606]]}}, {"contact_face": "(001)", "contact_strains_percent": [1.5, 1.2], "area_angstrom2": 56.9, "formula": "C60Bi23Pd14Si66", "electron_barrier_eV": 0.2, "hole_barrier_eV": 2.02, "interface_energy_J_per_m2": 1.46, "k_mesh": [4, 4, 1], "largest_force_eV_per_angstrom": 0.103, "relaxation_settled": true, "thickest_mixed_layer_angstrom": 0.0, "contact_atoms": 37, "contact_atoms_over_3.6_angstrom_from_the_semiconductors": 25, "structure_from_the_learned_potential": {"lattice_angstrom": [[3.079, 6.157, 0.0], [-6.157, 6.157, 0.0], [1.043, -0.945, 40.567]], "species": ["Bi", "Bi", "Pd", "Pd", "Bi", "Bi", "Bi", "Pd", "Pd", "Pd", "Si", "Si", "Si", "Si", "Si", "Si", "C", "C", "C", "C", "C", "C", "Si", "Si", "Si", "Si", "Si", "Si", "C", "C", "C", "C", "C", "C", "Si", "Si", "Si", "Si", "Si", "Si", "C", "C", "C", "C", "C", "C", "Si", "Si", "Si", "Si", "Si", "Si", "C", "C", "C", "C", "C", "C", "Si", "Si", "Si", "Si", "Si", "Si", "C", "C", "C", "C", "C", "C", "Si", "Si", "Si", "Si", "Si", "Si", "C", "C", "C", "C", "C", "C", "Si", "Si", "Si", "Si", "Si", "Si", "C", "C", "C", "C", "C", "C", "Si", "Si", "Si", "Si", "Si", "Si", "C", "C", "C", "C", "C", "C", "Si", "Si", "Si", "Si", "Si", "Si", "C", "C", "C", "C", "C", "C", "Si", "Si", "Si", "Si", "Si", "Si", "C", "C", "C", "C", "C", "C", "Si", "Si", "Si", "Si", "Si", "Si", "Pd", "Pd", "Pd", "Bi", "Bi", "Bi", "Bi", "Pd", "Pd", "Bi", "Bi", "Bi", "Bi", "Bi", "Bi", "Bi", "Bi", "Pd", "Pd", "Pd", "Pd", "Bi", "Bi", "Bi", "Bi", "Bi", "Bi"], "cartesian_positions_angstrom": [[-4.361, 9.74, -14.822], [-0.94, 6.234, -14.797], [-1.494, 9.138, -14.73], [1.757, 6.268, -14.441], [-0.15, 1.728, -12.476], [-3.098, 4.424, -12.567], [-2.918, 7.767, -12.538], [-3.144, 10.709, -12.282], [-0.019, 7.637, -12.305], [0.09, 4.698, -12.256], [-1.743, 10.765, -10.379], [1.555, 4.617, -10.404], [-1.29, 7.705, -10.284], [-1.36, 4.626, -10.38], [-1.795, 1.538, -10.279], [-4.594, 7.693, -10.308], [-4.627, 6.135, -9.287], [-1.538, 9.264, -9.265], [-1.524, 6.137, -9.275], [-1.536, 3.109, -9.274], [1.536, 6.142, -9.267], [1.538, 3.087, -9.263], [-3.074, 6.158, -8.2], [-3.079, 9.235, -8.169], [-3.071, 3.115, -8.17], [0.01, 6.15, -8.15], [-3.089, 12.319, -8.176], [-0.004, 3.085, -8.168], [-3.079, 4.642, -7.089], [-3.084, 7.685, -7.097], [-0.007, 7.711, -7.093], [-3.088, 10.78, -7.087], [-0.005, 1.54, -7.094], [-0.004, 4.617, -7.07], [-1.544, 7.707, -5.994], [-4.618, 4.622, -5.994], [-4.621, 7.693, -5.994], [1.532, 7.703, -5.993], [-1.546, 4.621, -5.983], [1.537, 4.615, -5.976], [-1.54, 3.079, -4.902], [-1.538, 6.166, -4.91], [-1.541, 9.242, -4.906], [-4.618, 6.155, -4.907], [1.541, 3.068, -4.904], [1.538, 6.164, -4.906], [3.079, 6.157, -3.81], [0.0, 3.079, -3.81], [0.0, 6.157, -3.81], [0.0, 9.236, -3.81], [-3.079, 6.157, -3.81], [-3.079, 9.236, -3.81], [0.0, 1.539, -2.721], [0.0, 4.618, -2.721], [0.0, 7.696, -2.721], [-3.079, 4.618, -2.721], [-3.079, 7.696, -2.721], [-3.079, 10.775, -2.721], [-1.539, 10.775, -1.633], [-4.618, 7.696, -1.633], [1.539, 4.618, -1.633], [1.539, 7.696, -1.633], [-1.539, 4.618, -1.633], [-1.539, 7.696, -1.633], [-4.618, 6.157, -0.544], [1.539, 3.079, -0.544], [1.539, 6.157, -0.544], [-1.539, 3.079, -0.544], [-1.539, 6.157, -0.544], [-1.539, 9.236, -0.544], [0.0, 9.236, 0.544], [-3.079, 6.157, 0.544], [-3.079, 9.236, 0.544], [3.079, 6.157, 0.544], [0.0, 3.079, 0.544], [0.0, 6.157, 0.544], [-3.079, 4.618, 1.633], [-3.079, 7.696, 1.633], [-3.079, 10.775, 1.633], [0.0, 1.539, 1.633], [0.0, 4.618, 1.633], [0.0, 7.696, 1.633], [1.539, 7.696, 2.721], [-1.539, 4.618, 2.721], [-1.539, 7.696, 2.721], [-1.539, 10.775, 2.721], [-4.618, 7.696, 2.721], [1.539, 4.618, 2.721], [-1.539, 3.079, 3.81], [-1.539, 6.157, 3.81], [-1.539, 9.236, 3.81], [-4.618, 6.157, 3.81], [1.539, 3.079, 3.81], [1.539, 6.157, 3.81], [3.079, 6.151, 4.888], [-0.0, 3.076, 4.896], [-0.0, 6.16, 4.892], [0.0, 9.231, 4.895], [-3.081, 6.156, 4.894], [-3.08, 9.233, 4.897], [0.003, 1.529, 5.977], [-3.072, 4.614, 5.984], [-0.008, 4.624, 5.982], [-3.068, 7.693, 5.989], [0.001, 7.693, 5.992], [-3.077, 10.775, 5.983], [1.548, 7.694, 7.068], [1.537, 4.616, 7.062], [-4.618, 7.688, 7.061], [-1.54, 4.621, 7.078], [-4.615, 4.624, 7.066], [-1.535, 7.69, 7.082], [-1.531, 3.075, 8.161], [1.529, 3.073, 8.147], [-1.532, 9.24, 8.16], [-4.61, 6.157, 8.176], [1.543, 6.154, 8.174], [-1.543, 6.155, 8.195], [-3.09, 9.237, 9.218], [-3.061, 3.082, 9.238], [-0.004, 3.089, 9.249], [0.007, 6.158, 9.264], [-6.143, 6.152, 9.268], [-3.094, 6.162, 9.286], [0.008, 7.713, 10.335], [-3.08, 10.754, 10.341], [-0.009, 4.616, 10.355], [-0.0, 1.556, 10.351], [-3.114, 7.727, 10.345], [-3.066, 4.6, 10.354], [-1.532, 10.487, 11.394], [1.541, 7.585, 11.414], [-1.554, 7.825, 11.399], [-1.541, 4.733, 11.448], [1.546, 4.558, 11.456], [-4.63, 7.917, 11.447], [1.474, 6.101, 13.209], [-1.56, 6.271, 13.19], [1.552, 3.158, 13.389], [-4.777, 6.178, 13.521], [-1.337, 3.004, 13.693], [-1.831, 8.985, 14.051], [-0.113, 5.633, 15.589], [-0.689, 3.162, 16.877], [-2.892, 7.03, 15.682], [-5.74, 6.767, 17.332], [-3.113, 4.537, 16.566], [-3.99, 9.374, 16.676], [0.146, 7.862, 17.776], [-2.839, 5.656, 19.537], [0.163, 2.893, 19.744], [-5.409, 3.414, 19.917], [-2.2, 0.046, 20.403], [-5.501, 6.261, 20.144], [-2.589, 2.963, 20.44], [-3.983, 4.787, 22.207], [-0.791, 1.68, 22.279], [-4.07, 7.69, 22.252], [-1.159, 4.541, 22.51], [-6.596, 5.109, 23.126], [-3.651, 2.005, 22.967], [-3.851, 4.759, 25.079], [-0.818, 1.75, 25.037]]}, "structure_relaxed_in_r2scan": {"lattice_angstrom": [[3.079, 6.157, 0.0], [-6.157, 6.157, 0.0], [1.095, -0.734, 40.631]], "species": ["Bi", "Bi", "Pd", "Pd", "Bi", "Bi", "Bi", "Pd", "Pd", "Pd", "Si", "Si", "Si", "Si", "Si", "Si", "C", "C", "C", "C", "C", "C", "Si", "Si", "Si", "Si", "Si", "Si", "C", "C", "C", "C", "C", "C", "Si", "Si", "Si", "Si", "Si", "Si", "C", "C", "C", "C", "C", "C", "Si", "Si", "Si", "Si", "Si", "Si", "C", "C", "C", "C", "C", "C", "Si", "Si", "Si", "Si", "Si", "Si", "C", "C", "C", "C", "C", "C", "Si", "Si", "Si", "Si", "Si", "Si", "C", "C", "C", "C", "C", "C", "Si", "Si", "Si", "Si", "Si", "Si", "C", "C", "C", "C", "C", "C", "Si", "Si", "Si", "Si", "Si", "Si", "C", "C", "C", "C", "C", "C", "Si", "Si", "Si", "Si", "Si", "Si", "C", "C", "C", "C", "C", "C", "Si", "Si", "Si", "Si", "Si", "Si", "C", "C", "C", "C", "C", "C", "Si", "Si", "Si", "Si", "Si", "Si", "Pd", "Pd", "Pd", "Bi", "Bi", "Bi", "Bi", "Pd", "Pd", "Bi", "Bi", "Bi", "Bi", "Bi", "Bi", "Bi", "Bi", "Pd", "Pd", "Pd", "Pd", "Bi", "Bi", "Bi", "Bi", "Bi", "Bi"], "cartesian_positions_angstrom": [[-4.181, 9.677, -14.835], [-0.828, 6.314, -14.764], [-1.368, 9.132, -14.789], [1.843, 6.214, -14.454], [-0.195, 1.747, -12.489], [-3.045, 4.412, -12.555], [-2.907, 7.754, -12.496], [-3.174, 10.696, -12.248], [-0.043, 7.66, -12.265], [0.022, 4.712, -12.239], [-1.746, 10.762, -10.382], [1.53, 4.628, -10.395], [-1.294, 7.701, -10.266], [-1.326, 4.615, -10.347], [-1.764, 1.534, -10.276], [-4.643, 7.708, -10.309], [-4.628, 6.144, -9.287], [-1.542, 9.26, -9.252], [-1.534, 6.136, -9.256], [-1.534, 3.1, -9.247], [1.536, 6.14, -9.239], [1.532, 3.088, -9.258], [-3.08, 6.147, -8.188], [-3.083, 9.232, -8.171], [-3.078, 3.115, -8.166], [0.006, 6.144, -8.148], [-3.089, 12.314, -8.17], [0.0, 3.073, -8.161], [-3.083, 4.632, -7.069], [-3.081, 7.689, -7.091], [-0.001, 7.707, -7.086], [-3.08, 10.774, -7.08], [0.003, 1.535, -7.076], [-0.002, 4.609, -7.063], [-1.541, 7.698, -5.994], [-4.622, 4.62, -5.986], [-4.616, 7.693, -5.99], [1.538, 7.698, -5.99], [-1.542, 4.621, -5.982], [1.541, 4.616, -5.984], [-1.541, 3.079, -4.898], [-1.539, 6.161, -4.898], [-1.541, 9.236, -4.901], [-4.619, 6.158, -4.897], [1.542, 3.076, -4.898], [1.539, 6.158, -4.899], [3.079, 6.157, -3.81], [0.0, 3.079, -3.81], [0.0, 6.157, -3.81], [0.0, 9.236, -3.81], [-3.079, 6.157, -3.81], [-3.079, 9.236, -3.81], [0.0, 1.539, -2.721], [0.0, 4.618, -2.721], [0.0, 7.696, -2.721], [-3.079, 4.618, -2.721], [-3.079, 7.696, -2.721], [-3.079, 10.775, -2.721], [-1.539, 10.775, -1.633], [-4.618, 7.696, -1.633], [1.539, 4.618, -1.633], [1.539, 7.696, -1.633], [-1.539, 4.618, -1.633], [-1.539, 7.696, -1.633], [-4.618, 6.157, -0.544], [1.539, 3.079, -0.544], [1.539, 6.157, -0.544], [-1.539, 3.079, -0.544], [-1.539, 6.157, -0.544], [-1.539, 9.236, -0.544], [0.0, 9.236, 0.544], [-3.079, 6.157, 0.544], [-3.079, 9.236, 0.544], [3.079, 6.157, 0.544], [0.0, 3.079, 0.544], [0.0, 6.157, 0.544], [-3.079, 4.618, 1.633], [-3.079, 7.696, 1.633], [-3.079, 10.775, 1.633], [0.0, 1.539, 1.633], [0.0, 4.618, 1.633], [0.0, 7.696, 1.633], [1.539, 7.696, 2.721], [-1.539, 4.618, 2.721], [-1.539, 7.696, 2.721], [-1.539, 10.775, 2.721], [-4.618, 7.696, 2.721], [1.539, 4.618, 2.721], [-1.539, 3.079, 3.81], [-1.539, 6.157, 3.81], [-1.539, 9.236, 3.81], [-4.618, 6.157, 3.81], [1.539, 3.079, 3.81], [1.539, 6.157, 3.81], [3.078, 6.15, 4.899], [-0.0, 3.072, 4.901], [-0.001, 6.149, 4.899], [-0.001, 9.228, 4.9], [-3.08, 6.151, 4.899], [-3.079, 9.229, 4.9], [-0.001, 1.529, 5.989], [-3.082, 4.61, 5.987], [-0.003, 4.61, 5.991], [-3.08, 7.686, 5.989], [-0.003, 7.683, 5.989], [-3.08, 10.765, 5.988], [1.537, 7.678, 7.077], [1.538, 4.601, 7.079], [-4.62, 7.683, 7.079], [-1.546, 4.604, 7.078], [-4.621, 4.602, 7.077], [-1.543, 7.677, 7.079], [-1.551, 3.06, 8.158], [1.534, 3.06, 8.169], [-1.54, 9.215, 8.165], [-4.624, 6.138, 8.169], [1.546, 6.138, 8.172], [-1.547, 6.137, 8.177], [-3.077, 9.217, 9.252], [-3.082, 3.044, 9.255], [-0.02, 3.058, 9.249], [0.006, 6.123, 9.256], [-6.152, 6.137, 9.276], [-3.098, 6.132, 9.262], [-0.0, 7.671, 10.345], [-3.077, 10.747, 10.354], [0.003, 4.579, 10.332], [-0.018, 1.531, 10.352], [-3.095, 7.674, 10.344], [-3.082, 4.573, 10.355], [-1.543, 10.677, 11.425], [1.525, 7.563, 11.45], [-1.551, 7.524, 11.403], [-1.524, 4.68, 11.418], [1.532, 4.518, 11.469], [-4.632, 7.908, 11.414], [1.415, 6.052, 13.225], [-1.521, 6.088, 13.25], [1.633, 3.063, 13.388], [-5.005, 6.262, 13.587], [-1.251, 3.045, 13.735], [-1.621, 8.984, 13.776], [-0.177, 5.883, 15.734], [-0.73, 3.327, 16.946], [-3.18, 7.273, 15.364], [-5.701, 6.935, 17.269], [-3.088, 4.837, 16.597], [-4.15, 9.671, 16.323], [0.027, 8.129, 17.924], [-2.749, 5.852, 19.563], [0.21, 2.989, 19.698], [-5.362, 3.505, 20.044], [-2.038, 0.106, 20.269], [-5.393, 6.392, 20.108], [-2.498, 3.15, 20.504], [-3.929, 4.904, 22.201], [-0.735, 1.732, 22.24], [-4.034, 7.801, 22.303], [-1.068, 4.711, 22.435], [-6.527, 5.202, 23.192], [-3.51, 2.059, 22.975], [-3.763, 4.933, 25.027], [-0.67, 1.899, 24.99]]}}], "notes_on_the_results": {"notes": ["the search could add or remove atoms at the chemical potentials given, as if from a reservoir, and the interface energy includes what that gained; had the two crystals been their only source, with pure elements left over, the same cells would give 1.84 J/m², or less if those elements reacted in turn"]}, "run_times": ["structure search with the learned potential PET-MAD, 3 runs (124 to 163 atoms): 446 to 805 s each on 16 vCPUs (AMD EPYC).", "r²SCAN relaxation in our DFT code, 3 runs (124 to 163 atoms): 63 to 266 s each on 16 vCPUs (Intel Xeon).", "r²SCAN single point in our DFT code (134 atoms): 346 s on 16 vCPUs (Intel Xeon).", "r²SCAN single point in our DFT code, 2 runs (124 to 163 atoms): 113 to 173 s each on 16 vCPUs (Intel Xeon)."]}